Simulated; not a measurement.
{"formula": "SrNbSbO6", "space_group": "P-31c", "property": "relaxed structure and formation energy", "method": {"name": "r²SCAN", "program": "dft", "known_error": "On oxides and halides in our tests, it missed measured formation enthalpies by 0.07 eV per atom and volumes by 1% on average. Its competing phases and elements may have used any of our builds. Put on one zero, their energies agreed within 0.13 meV per atom in nine of ten, but about one magnetic run in fifty ended in another state."}, "notes": ["A learned potential took the relaxation's first steps, and DFT finished it. No distortion of lower symmetry was looked for, except any that an order of spins or orbitals brings, so the crystal may be unstable against one.", "The values with spin–orbit coupling rest on a further run, with no atom moved. All the others leave it out.", "The hull is built from a list of measured and predicted phases of these elements, in the same method. Most of those were relaxed by a learned potential and then loosely by DFT, which in a few left the potential's cell as it was.", "In our tests the cohesive energies of 22 transition metals missed by 0.4 eV per atom on average, and a compound carries its elements' errors in proportion.", "Our list of phases has no other structure of this formula, so none was compared.", "In a wide-gap oxide of Ti, V, Nb, Ta, Mo or W, the gap in r²SCAN is typically 0 to 15% below the measured edge of absorption, by our tests."], "structure": {"cell": {"a": 5.332, "c": 10.628}, "sites": [["Sr", "2b", 0, 0, 0], ["Nb", "2c", "1/3", "2/3", 0.25], ["Sb", "2d", "2/3", "1/3", 0.25], ["O", "12i", 0.0014, 0.3825, 0.6467]], "relaxed_in": "r²SCAN", "before_relaxation": {"source": "a calculated one from the Alexandria database", "space_group": "P-31c", "cell": {"a": 5.403, "c": 10.757}, "sites": [["Sr", "2b", 0, 0, 0], ["Nb", "2c", "1/3", "2/3", 0.25], ["Sb", "2d", "2/3", "1/3", 0.25], ["O", "12i", 0.0018, 0.382, 0.6464]]}}, "values": {"formation_energy_eV_per_atom": -2.548, "energy_above_hull_meV_per_atom": 58, "cohesive_energy_eV_per_atom": 5.64, "band_gap_eV": 3.35, "gap_is_direct": false, "least_direct_gap_eV": 3.46, "density_g_per_cm3": 5.06, "volume_Å3_per_atom": 14.54, "magnetic_order": "none", "formation_energy_with_spin_orbit_eV_per_atom": -2.543, "band_gap_with_spin_orbit_eV": 3.35, "least_direct_gap_with_spin_orbit_eV": 3.44, "dimensions_of_bonding": 3, "is_polar": false, "nearest_neighbours_Å": {"Sb–O": 1.99, "Nb–O": 2.0, "Sr–O": 2.56}, "neighbours": {"Sr": "6 O at 2.56 Å [SrO₆ octahedron, angles 87 to 93°]", "Nb": "6 O at 2.00 Å [NbO₆ octahedron, angles 79 to 97°]", "Sb": "6 O at 1.99 Å [SbO₆ octahedron, angles 79 to 97°]", "O": "1 Sb at 1.99 Å, 1 Nb at 2.00 Å (Sb–O–Nb 101°) and 1 Sr at 2.56 Å"}, "shortest_distances_of_other_pairs_Å": {"Nb–Sb": 3.08}, "lowest_mixture_of_other_formulas": [{"formula": "SrNb2O6", "space_group": "P2_1/c", "share_of_atoms": 0.5, "formation_energy_eV_per_atom": -3.131, "structure_is_from": "the Materials Project"}, {"formula": "SrSb2O6", "space_group": "P-31m", "share_of_atoms": 0.5, "formation_energy_eV_per_atom": -2.081, "structure_is_from": "the Materials Project"}], "energy_above_that_mixture_meV_per_atom": 58}, "notes_on_the_results": {"notes": ["Through its 6 O, Sr shares corners with 6 Nb and 6 Sb. Through its 6 O, Nb shares edges with 3 Sb, and corners with 6 Sr. Through its 6 O, Sb shares edges with 3 Nb, and corners with 6 Sr.", "The formation energy is relative to fcc Sr (ferromagnetic in r²SCAN, unlike the real metal; the moments lower that metal by about 8 meV per Sr atom), bcc Nb, rhombohedral Sb and O₂ molecules.", "No moments survive from a start with parallel spins.", "The band gap is indirect, from M to Γ. The least direct gap lies at Γ."]}, "run_times": {"relaxation_and_ground_state": ["The learned potential PET-MAD, first guess at the structure, which DFT may not use (18 atoms): 16 s on 4 vCPUs (AMD EPYC).", "r²SCAN single point, 3 runs (18 atoms): from 5 s (32 k-points) to 12 s (196 k-points) on 4 vCPUs (AMD EPYC), summing to 28 s.", "r²SCAN relaxation (18 atoms, 48 k-points, 6 steps): 17 s on 4 vCPUs (AMD EPYC).", "r²SCAN single point with band energies, 2 runs (18 atoms, 48 k-points): 7 s (bands at 9 k-points) and 12 s (bands at 36 k-points) on 4 vCPUs (AMD EPYC).", "r²SCAN+SOC single point with band energies (18 atoms, 32 k-points, bands at 9 k-points): 10 s on 16 vCPUs (AMD EPYC).", "Together these used 8.0 vCPU-minutes."]}}